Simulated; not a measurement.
{"step": "Rh(C2H4)2(Cp)* → Rh(C2H4)2* + (Cp)*", "covered_by": "(Cp)*, 3 in the cell, or 1.7 a nm²", "abbreviations": {"Cp": "cyclopentadienyl, C5H5"}, "face": "Rh(211)", "about": "Part of a network of reactions for the thermal atomic layer deposition of Rh on itself. The slab was cut from the crystal at rev-vdW-DF2's lattice (a = 3.811 Å), and is 8.4 Å thick, with its lowest 50% of atoms held. It has (111) terraces three atoms wide, between (100) steps. In rev-vdW-DF2's tests of this slab with Cl, CO and an adatom, a finer k-mesh than the energies' moved an energy of adsorption by up to 0.02 eV (1.3%), a wider cell (where the site was the same) by 0.006 eV (0.4%), and more held layers by 0.03 eV (1.7%), where the percentages are of those energies' mean size. The clean slab has no moment in rev-vdW-DF2, but r²SCAN+rVV10 has a magnetic state that is 2 meV an atom lower, which isn't used.", "method": "Plane-wave PAW DFT in our DFT code. rev-vdW-DF2 made the structures and vibrations, from starts that learned potentials proposed, and r²SCAN+rVV10, optB88-vdW and RPBE are single points on those structures. optB88-vdW is close kin to rev-vdW-DF2, so their agreement shows little. RPBE has no dispersion, so it binds large fragments too weakly, to the slab and to each other. A star marks what is adsorbed. Energies are electronic, with no zero-point energy unless they say so. PET-MAD ran with D3 dispersion. The slab is Rh120, with its lowest 60 atoms held, in a cell of 1.78 nm² by 25 Å, with a dipole correction. Its k-mesh is 2×2 shifted for structures and 2×2 shifted for energies, which are extrapolated from a Gaussian smearing of 0.2 eV. Each energy had a search for lower electronic states. rev-vdW-DF2's also tested for a magnet, and the other methods have spin only where it found one. In a bond or a structure the slab's atoms are marked (s) and the layer's (l), and z is from the slab's highest atom under the layer alone. Atoms count as bonded within 1.22 times the sum of their covalent radii plus 0.1 Å, and hollows of different stacking aren't told apart. Wavenumbers are with the slab held still, so by the reduced mass the stretch of a bond to one of its atoms is too low, by up to about half where that atom is much the lighter. The layer is held still too, so the stretch of a heavy atom's bond to one of its light atoms can be several times too low. The layer's copies are spectators, and whatever the equation names is added to them. Every structure has that same count, which stay whole on the slab but are arranged anew, and its energy is taken against the layer alone, as its own search arranged it, which needn't be the lowest way. What is added can squeeze the spectators into the rest of a small cell, which can cost more than on a wide face at this coverage. Only a metal atom that is added, bare or in a complex, may bond to spectators, and not if one of its ligands is their like. Any other bond to one counts as another species, and so as another step. Whether such a layer would form, or last at a process's temperature, isn't tested here. Each reactant and product is at its lowest found, in a cell of its own with the whole layer. But Rh(C2H4)2(Cp)* was sought by landing the free molecule, so a lower form may lie behind a barrier. A path may pass through such a form, and the values still count from the given one.", "the_layer_alone_in_rev-vdW-DF2": {"copies_by_their_bonds": {"C to 1 Rh (×5)": 3}}, "search": "The learned potential PET-MAD began 32 scans, tried tops in 64 further arrangements of the spectators, and refined the lowest. DFT tried 3 of its lowest paths, and a lower one may exist. Moves between sites, of the spectators too, are taken to be faster than the step.", "known_errors": ["Against 15 barriers of small molecules on Ru, Rh, Ir and NiAl, derived from measurements (three are those of functionals that match molecular beams, one of them RPBE), the mean absolute error was 0.41 eV (46% of the mean size) in rev-vdW-DF2, 0.50 (55%) in r²SCAN+rVV10, 0.35 (39%) in optB88-vdW and 0.16 (18%) in RPBE. On average rev-vdW-DF2 put the 7 from the gas 0.56 eV (77%) too low, the 5 splittings on the surface 0.29 eV (31%) too low and the 3 recombinations 0.28 eV (22%) too high. In rev-vdW-DF2, 29 differences between them of over 0.2 eV (0.87 on average) were 58% off, and 86% had the right sign. So rev-vdW-DF2 missed our pass mark (0.2 eV and 25%, with differences under 50% off and 85% right in sign). RPBE met it. Trends between faces are barely tested. No measured case had a halogen, a precursor or a large ligand, or was on Mo or a silicide.", "In all 26 whole reactions that were checked against tabulated enthalpies (of metal halides, carbonyls and RuO₄), all four methods put the way from the gaseous precursor to the film too far uphill, by a mean 1.6 to 1.9 eV a molecule (47% to 57% of the mean size). Their spread doesn't show this error, and how it's shared among the steps is unknown.", "That check is of clean faces. Among spectators only two values were checked, water's binding among O on Ru and CO's barrier to burning among O on Rh (with 0.44 of a layer, against the measured 0.5), and the mean absolute error was 0.18 eV (20% of the mean size) in rev-vdW-DF2, 0.33 (37%) in r²SCAN+rVV10, 0.18 (21%) in optB88-vdW and 0.27 (30%) in RPBE. These are too few for a pass.", "A lower arrangement may exist. A fragment that is no step's reactant has seldom had such a start.", "Of 161 random states and tops on covered faces, a search twice as long from another seed found one lower by over 0.1 eV for 29 (18%), by 1.12 eV at most, and only a higher one for 25. It found one for 1 of the 2 that had none.", "In 14 random cases with no spin in the narrower cells, VASP's r²SCAN+rVV10 gave the saddles' heights over their two ends within 0.008 eV of this program's on average (1.0% of their mean size), and 0.04 eV at worst."], "outcome": "The top is a saddle that was converged on DFT's forces, with a negative curvature along its mode. DFT relaxations from its two sides gave the structures before and after it. Those could stop at 0.05 eV/Å, so either may be a shelf and no true minimum. The saddle's mode hardly changes the reacting Rh–C distance, so it's mainly another motion, such as a turn, a slide or an approach to the slab.", "top_above_the_reactants_eV": {"covered": {"rev-vdW-DF2": 0.24, "r²SCAN+rVV10": 0.37, "optB88-vdW": 0.13, "RPBE": -0.18, "range": "0.55 eV, 239% of their mean size (0.24 eV without RPBE)"}}, "top_above_the_free_molecule_eV": {"covered": {"rev-vdW-DF2": -2.44, "r²SCAN+rVV10": -2.9, "optB88-vdW": -2.42, "RPBE": 0.71, "range": "3.61 eV, 170% of their mean size (0.48 eV without RPBE)", "signs": "differ, but only by RPBE's"}}, "entrance": "PET-MAD pressed the molecule through the layer onto the slab and lifted it off in several ways, and DFT relaxed only the highest point of the lowest one or two, with the height of its centre held and springs that keep its bonds from stretching far, which can raise it. A point whose layer then moved by over 0.8 Å is passed over, so the easiest way in may be lower. It lay 5.0 Å from the slab, and at -0.27 eV against the free molecule in rev-vdW-DF2. So no clear barrier over the gas was seen, but the potential may hide one further in.", "rates": {"about": "By transition-state theory, at kT/h over the highest in free energy of the top and the two sides, with no tunnelling, diffusion or count of equivalent paths. Where two fragments meet, a constant is per site, and is to be multiplied by both coverages. The adsorbate's atoms vibrate harmonically on a rigid slab, with imaginary modes and those under 50 cm⁻¹ raised to that, which understates the entropy of what is loosely bound. They leave out the layer's own vibrations and the entropy of its arrangements. The products apart have no energy here, so no rise to them is counted.", "°C": [200, 300, 400], "forward": {"rev-vdW-DF2_zero_point_change_to_the_top_eV": -0.01, "rev-vdW-DF2_prefactor_over_the_top_at_300_°C_per_s": "5.3e+12", "log10_rate_constant_per_s": {"rev-vdW-DF2": [10.2, 10.7, 11.0], "r²SCAN+rVV10": [8.8, 9.5, 10.0], "optB88-vdW": [11.4, 11.7, 11.9], "RPBE": [13.0, 13.1, 13.1], "range": [4.2, 3.6, 3.1], "range_without_RPBE": [2.6, 2.2, 1.9]}}, "from_the_gas": {"about": "Of an ideal gas that is trapped at every collision, and then either leaves or takes this step, on 15 sites a nm². It assumes a free way to where the path begins, which may be a ready hole in the layer, so the real chance may be orders of magnitude lower.", "collisions_per_site_and_s_at_10_Pa": [5400.0, 4900.0, 4500.0], "log10_chance_per_collision_if_the_way_in_is_free": {"rev-vdW-DF2": [0.0, 0.0, 0.0], "r²SCAN+rVV10": [0.0, 0.0, 0.0], "optB88-vdW": [0.0, 0.0, 0.0], "RPBE": [-15.3, -13.7, -12.5], "range": [15.3, 13.7, 12.5], "range_without_RPBE": [0.0, 0.0, 0.0]}}}, "in_rev-vdW-DF2": {"apart": {"Rh(C2H4)2(Cp)*": "Rh to 5 Rh; C to 1 Rh (×5)"}, "along_the_path": {"before": {"eV_against_the_top_on_the_structures_mesh": -0.04, "parting_Rh1–C14_Å": 2.18, "bonded": "Rh to 5 Rh; C to 1 Rh (×5)"}, "top": {"eV_against_the_top_on_the_structures_mesh": 0.0, "parting_Rh1–C14_Å": 2.22, "bonded": "Rh to 5 Rh; C to 1 Rh (×4); C to 2 Rh"}, "after": {"eV_against_the_top_on_the_structures_mesh": -0.45, "parting_Rh1–C14_Å": 3.08, "bonded": "Rh to 5 Rh; C to 2 Rh; H to 1 Rh; C to 1 Rh (×5)"}}, "at_the_top": {"bonds_to_the_slab_Å": {"Rh1–Rh(s)": [2.64, 2.65, 2.79, 2.82, 2.82], "C8–Rh(s)": [2.12], "C16–Rh(s)": [2.13], "C18–Rh(s)": [2.44, 2.47], "C20–Rh(s)": [2.21], "C22–Rh(s)": [2.17]}, "own_bonds_Å": {"Rh1–C2": 2.22, "Rh1–C5": 2.2, "C2–C5": 1.4, "Rh1–C11": 2.26, "C8–C11": 1.49, "Rh1–C14": 2.22, "C14–C16": 1.48, "C16–C18": 1.45, "C18–C20": 1.46, "C14–C22": 1.47, "C20–C22": 1.43}, "bader_charge_e": -0.35, "bader_charges_e": {"Rh1": 0.27, "C2": -0.11, "C5": -0.1, "C8": -0.14, "C11": -0.11, "C14": -0.07, "C16": -0.08, "C18": -0.11, "C20": -0.1, "C22": -0.08}, "work_function_eV": {"the_layer_alone": 4.18, "with_it": 3.92}, "wavenumbers_cm-1": "34 88 116 123 135 143 167 172 195 212 223 233 264 310 319 331 352 405 430 495 550 586 608 617 689 729 750 761 780 786 841 860 867 874 889 913 927 935 954 991 998 1030 1045 1072 1160 1175 1223 1233 1260 1295 1341 1348 1355 1366 1391 1477 2812 2846 2918 2931 2961 2992 3018 3079 3088 3096 3106 3110 3125", "to_the_nearest_spectators_Å": ["H21–H(l) 1.92", "H21–H(l) 1.94", "H7–H(l) 2.23"], "structure_Å": "Rh1 0.00 0.00 0.93; C2 1.39 0.90 2.41; H3 2.39 0.95 1.97; H4 1.30 0.37 3.36; C5 0.44 1.85 2.04; H6 -0.38 2.10 2.71; H7 0.67 2.62 1.29; C8 0.03 -3.35 1.52; H9 -0.62 -3.63 2.37; H10 0.80 -4.13 1.36; C11 0.67 -2.01 1.69; H12 1.69 -2.02 1.25; H13 0.72 -1.73 2.75; C14 -1.60 -0.24 2.45; H15 -1.00 -0.26 3.36; C16 -2.38 -1.43 2.08; H17 -2.22 -2.40 2.54; C18 -3.69 -1.02 1.61; H19 -4.56 -1.68 1.68; C20 -3.75 0.43 1.70; H21 -4.68 0.98 1.75; C22 -2.49 0.91 2.21; H23 -2.37 1.88 2.68; Rh(s) -0.20 1.52 -1.41; Rh(s) 0.33 -1.12 -1.45; Rh(s) 2.20 0.60 -0.74; Rh(s) -2.44 1.10 0.05; Rh(s) -1.89 -1.60 0.01; Rh(s) -1.22 -4.11 -0.02; Rh(s) -4.25 -0.72 -0.74; H(l) -4.36 2.82 2.20; H(l) -6.27 -0.11 1.52; H(l) 2.26 3.92 2.16"}}, "notes": ["On the clean face's lowest proposed path DFT found no saddle, as it only falls towards the products, so there is no top to compare.", "Where a top lies below the reactants or the products, the barrier is only the rise to the higher of those.", "In RPBE the reactant lies above the free molecule at this structure, so barriers and rates from that state mean little there."], "doubts": ["Some of these results are doubtful; see the notes after them."], "notes_on_the_results": {"doubts": ["Rh(C2H4)2(Cp)* has a ring that lies on the surface, and holds its Rh by only one carbon, so it's well on the way to splitting.", "In rev-vdW-DF2 2 of 6 starts of Rh(C2H4)2(Cp)* didn't stay as they were. The lowest of those became Rh(C2H4)(Cp)* + C2H4*, 0.33 eV below the given state, which may be short-lived.", "Rh(C2H4)2(Cp)* on the clean face has a ring that lies on the slab, and holds its Rh by only one carbon, so it's well on the way to splitting.", "In rev-vdW-DF2 3 of 4 starts of Rh(C2H4)2(Cp)* on the clean face didn't stay as they were. The lowest of those became Rh(C2H4)* + (Cp)* + C2H4*, 1.59 eV below the given state, which may be short-lived.", "On a rigid slab the saddle has no imaginary mode, so its lowest one is left out of the rates."]}, "run_times": ["a search for a fragment's layers with the learned potential PET-MAD (220 atoms): 8,551 s on 16 vCPUs (AMD EPYC).", "anneals by molecular dynamics, and relaxations with a learned potential, and not DFT (150 atoms): 144 s on one shared H100.", "relaxations with a learned potential, and not DFT (150 atoms): 2 s on one shared H100.", "rev-vdW-DF2 relaxation of a slab in our DFT code, 5 runs (150 atoms): 359 to 1,028 s each on 16 vCPUs (AMD EPYC).", "rev-vdW-DF2 single point on a slab in our DFT code, with a search for lower electronic states, 4 runs (150 to 173 atoms): 117 to 822 s each on 16 vCPUs (AMD EPYC, Intel Xeon).", "a search for a fragment's poses with the learned potential PET-MAD (143 atoms): 2,230 s on 16 vCPUs (AMD EPYC).", "a search for a step's saddles with the learned potential PET-MAD, 2 runs (143 to 173 atoms): 1,843 to 2,391 s each on 16 vCPUs (AMD EPYC).", "a search for a fragment's poses among spectators with the learned potential PET-MAD (173 atoms): 2,167 s on 16 vCPUs (Intel Xeon).", "rev-vdW-DF2 search for a saddle and its ends in our DFT code, with the learned potential PET-MAD choosing the steps (173 atoms): 5,734 s on 16 vCPUs (AMD EPYC).", "r²SCAN+rVV10 single point on a slab in our DFT code, with a search for lower electronic states, 2 runs (150 to 173 atoms): 335 to 917 s each on 16 vCPUs (AMD EPYC, Intel Xeon).", "optB88-vdW single point on a slab in our DFT code, with a search for lower electronic states, 2 runs (150 to 173 atoms): 92 to 198 s each on 16 vCPUs (AMD EPYC, Intel Xeon).", "RPBE single point on a slab in our DFT code, with a search for lower electronic states, 2 runs (150 to 173 atoms): 78 to 85 s each on 16 vCPUs (AMD EPYC, Intel Xeon).", "rev-vdW-DF2 force constants of an adsorbate by finite differences in our DFT code, 4 runs (173 atoms): 1,778 to 5,332 s each on 16 vCPUs (AMD EPYC, Intel Xeon)."]}